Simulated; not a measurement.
{"formula": "Ru3AuAl4", "space_group": "Pmmm", "property": "Bader charges", "method": {"name": "r²SCAN, with Bader's analysis of the density", "program": "our DFT code", "known_error": "In our tests on over 100 crystals, our DFT code's and VASP's mean charges of an element differed by 0.01 e in the median, and by about 0.3 e at most, in perchlorates, where our DFT code's match a calculation with all the electrons."}, "notes": ["Sites are numbered by element in the order of the structure's list, and are given only where an element's atoms differ by 0.05 e or more.", "A Bader charge is not an oxidation state: in a salt it's usually smaller, and in an alloy it also counts how the atoms share the space.", "Our own script averages the atoms' charges, and gives any maximum of the density on a bond between two like atoms of a non-metal or metalloid to those atoms.", "Electrons between the atoms, as in an electride, count as an atom's unless the density has a maximum there.", "The values leave out spin–orbit coupling."], "structure": {"cell": {"a": 3.087, "b": 4.198, "c": 8.479}, "sites": [["Ru", "1a", 0, 0, 0], ["Ru", "2r", 0, 0.5, 0.2602], ["Au", "1c", 0, 0, 0.5], ["Al", "1f", 0.5, 0.5, 0], ["Al", "1h", 0.5, 0.5, 0.5], ["Al", "2s", 0.5, 0, 0.2315]], "relaxed_in": "r²SCAN", "starting_structure": "a calculated one from the Alexandria database"}, "values": {"mean_charges_e": {"Ru": -2.16, "Au": -1.73, "Al": 2.05}, "charges_of_unlike_sites_e": {"Ru1": -2.52, "Ru2": -1.98, "Al1": 2.02, "Al2": 2.1, "Al3": 2.04}, "mean_basin_volumes_Å3": {"Ru": 22.3, "Au": 22.2, "Al": 5.2}}, "ground_state": {"method": "r²SCAN", "program": "our DFT code", "energy_above_hull_meV_per_atom": 0, "magnetic_order": "none"}, "run_times": {"this_property": ["Our DFT code, r²SCAN single point with Bader charges (8 atoms, 792 k-points): 32 s on 4 vCPUs (AMD EPYC)."]}}